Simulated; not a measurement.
{"formula": "La2MgNi4Ga3", "space_group": "P-4m2", "property": "plasma frequency and Fermi velocity", "method": {"name": "r²SCAN", "program": "The DFT code and BoltzTraP2 26.3.1", "known_error": "In our tests on 28 metals, its plasma frequencies missed the measured ones by 13% in the median and were mostly too high, most of all in the magnets Fe and FeSn, at 1.7 and 2.6 times the measured."}, "notes": ["BoltzTraP2 interpolated the bands from 288 irreducible k-points. The sums over the Fermi surface are at 300 K, without spin–orbit coupling. The plasma frequency is Drude's, unscreened. All electrons are taken to have one mean free path λ, which isn't calculated. Correlations that make electrons heavier are left out."], "values": {"plasma_frequency_eV": 3.99, "rms_fermi_velocity_1e5_m_per_s": 3.82, "resistivity_times_mean_free_path_1e-16_ohm_m2": 12.5, "lowest_plasma_frequency_eV": 3.01, "highest_plasma_frequency_eV": 4.41, "resistivity_times_mean_free_path_along_best_axis_1e-16_ohm_m2": 10.0, "resistivity_times_mean_free_path_along_worst_axis_1e-16_ohm_m2": 24.7}, "structure": {"cell": {"a": 4.2, "c": 10.103}, "sites": [["La", "2g", 0, 0.5, 0.2627], ["Mg", "1a", 0, 0, 0], ["Ni", "1c", 0.5, 0.5, 0.5], ["Ni", "1d", 0, 0, 0.5], ["Ni", "2g", 0, 0.5, 0.8565], ["Ga", "1b", 0.5, 0.5, 0], ["Ga", "2g", 0, 0.5, 0.6139]], "relaxed_in": "r²SCAN", "starting_structure": "a calculated one from the Alexandria database"}, "ground_state": {"method": "r²SCAN", "program": "dft", "energy_above_hull_meV_per_atom": 52, "magnetic_order": "none"}, "notes_on_the_results": {"notes": ["The plasma frequency is 4.41 eV in the ab plane and 3.01 along c, with a root mean square of 3.99.", "The resistivity times λ is 10.0 × 10⁻¹⁶ Ω m² in the ab plane and 24.7 along c, with a harmonic mean of 12.5."]}, "run_times": {"this_property": ["r²SCAN single point with band energies (10 atoms, 256 k-points, bands at 50 k-points): 71 s on 4 vCPUs (Intel Xeon).", "r²SCAN single point with band energies, 4 runs (10 atoms, 256 k-points): from 15 s (bands at 126 k-points) to 49 s (bands at 320 k-points) on 16 vCPUs, summing to 2.7 min.", "BoltzTraP2, band interpolation and Boltzmann transport, 3 runs (10 atoms, 9 bands): from 3 s (126 irreducible k-points) to 5 s (288 irreducible k-points) on 4 vCPUs (Intel Xeon), summing to 12 s.", "Together these used 49 vCPU-minutes."]}}